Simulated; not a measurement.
{"formula": "AuIn2Ga", "space_group": "R3m", "property": "optical response and colour of a metal", "method": {"name": "r²SCAN", "program": "dft", "known_error": "In our tests on 21 metals, its reflectance near 633 nm missed the measured one by 4 percentage points in the median, but by 19 to 28 in copper, TiN and AuAl₂, and in an earlier test by 38 in VN."}, "notes": ["The spectrum is that of independent particles, without local fields or spin–orbit coupling. The free electrons' damping isn't calculated, but taken as 0.1 eV. The transitions between bands are smeared by 0.1 eV, and their lifetimes, which would smooth peaks and dips, are left out.", "A reflectance is a flat surface's at normal incidence, and the colour is that of its mirror reflection in daylight. They and ε are means over polarisations. The film is free-standing and has that mean ε, and the sunlight is AM1.5G. The sphere is far smaller than the wavelength, and a value for a range is a mean over photon energy. The dip is the lowest clear local minimum from 390 to 750 nm, and its place is only rough.", "r²SCAN puts the filled d bands of Au too high, so any transitions from them begin too low, in a true metal by some tenths of an eV.", "The lowest plasmon is taken as the first energy at which ε₁ rises through zero with an ε₂ under 2, or under 5 if that zero is sharp. The strongest peak of energy loss can lie far higher. Over 8 eV ε₁ often grazes zero, so the plasmon can be many eV wide, and another zero could have counted. Its energy hasn't been tested against measurement."], "values": {"unscreened_plasma_energy_of_free_electrons_eV": 7.52, "least_unscreened_plasma_energy_over_polarisations_eV": 7.19, "polarisation_of_plasmon_and_onset": "along c", "lowest_plasmon_eV": 11.22, "interband_onset_eV": null, "reflectance_percent": {"450 nm": 74, "550 nm": 77, "633 nm": 80, "650 nm": 80}, "permittivity_at_633_nm": {"ε1": -25, "ε2": 19}, "dip_in_reflectance": {"wavelength_nm": 480, "reflectance_percent": 72}, "interband_ε2": {"0.5 eV": 64, "0.75 eV": 75, "1 eV": 53, "1.25 eV": 51, "1.5 eV": 33, "2 eV": 17, "3 eV": 9.5, "5 eV": 2.5}, "plasmonic_quality_−ε1/ε2_at_633_nm": 1.3, "colour_CIELAB": {"L*": 90, "a*": 2, "b*": 3, "C*": 3}, "sunlight_absorbed_by_an_opaque_piece_percent": 20, "daylight_through_a_10_nm_film_percent": 20, "width_of_hyperbolic_range_eV": 0.0, "absorption_of_a_small_sphere_in_water_um2_per_um3": {"400 to 700 nm": 9.9, "700 to 1350 nm": 2.1}, "mean_interband_ε2_from_800_to_2500_nm": 56}, "structure": {"cell": {"a": 4.496, "c": 16.047}, "sites": [["Au", "3a", 0, 0, 0], ["In", "3a", 0, 0, 0.397], ["In", "3a", 0, 0, 0.59], ["Ga", "3a", 0, 0, 0.1687]], "relaxed_in": "r²SCAN", "starting_structure": "a calculated one from the Alexandria database"}, "ground_state": {"method": "r²SCAN", "program": "dft", "energy_above_hull_meV_per_atom": 135, "magnetic_order": "none"}, "notes_on_the_results": {"notes": ["The free electrons' plasma energy is 7.52 eV (7.2 across c and 8.1 along c). The plasmon is given for light polarised along c, where the crystal conducts best. With the transitions between bands, the lowest plasmon lies at 11.22 eV, where that polarisation's ε₁ rises through zero and ε₂, with the free electrons' part, is 0.72.", "Up to 8 eV, the mean ε₂ of the transitions between bands has a local peak of 79 at 0.7 eV. For light polarised along c, the ε₂ of the transitions between bands is already over 1 at 0.3 eV, the lowest energy that is looked at, so no onset is given. A clear window, in which it stays under 1 just above the plasmon, is looked for only where the plasmon lies under 5 eV.", "At 633 nm, depending on the polarisation, it reflects 77% across c and 86% along c, a contrast of 10 points by the unrounded values.", "The absorption of a small sphere of it in water has no strong, clear peak between 0.5 and 5 eV, but rises to 199 μm² per μm³ by 5 eV. The sphere's plasmon needs ε₁ near −3.5 and a small ε₂."]}, "run_times": {"this_property": ["r²SCAN single point with independent-particle optics (4 atoms, 675 k-points, 57 bands, k·p interpolation between the k-points): 63 s on 4 vCPUs (Intel Xeon)."]}}